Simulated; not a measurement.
{"formula": "Rb2PbGeCl6", "space_group": "P1", "property": "refractive index and optical absorption", "method": {"name": "r²SCAN with spin–orbit coupling, by independent particles, with the shift that would give HSE06's gap without the coupling, and without excitons, local fields or phonons", "program": "dft", "known_error": "In our tests it missed 15 measured gaps of compounds of Tl, Pb or Bi by 0.4 eV on average, mostly too low, and eight refractive indices were 4% too high."}, "notes": ["Each transition is smeared by 0.1 eV, which limits how well an onset is placed.", "If this is a halide perovskite, its gap with the coupling is far too narrow: in our tests by 0.5 eV with germanium, and in static cubic cells by 1.1 to 2.1 with tin and 1.5 with lead.", "The remaining notes are on the crystal's structure and ground state.", "Without spin–orbit coupling, the gap in r²SCAN+rVV10 of a compound of Pb, Bi or Po can be far wider than the real one, as it is in PbTe and Bi₂Te₃.", "With spin–orbit coupling a gap in r²SCAN+rVV10 is usually too narrow, so it needn't be nearer the real one than the gap without."], "caution": "Some of these results are doubtful; see the notes after them.", "values": {"refractive_index_at_long_wavelengths": 2.04, "electronic_permittivity": 4.17, "refractive_index_at_589_nm": 2.35, "refractive_index_at_589_nm_by_polarisation": {"at 30° from a": 2.26, "at 44° from b": 2.26, "at 45° from c": 2.52}, "birefringence_at_long_wavelengths": 0.084, "birefringence_at_589_nm": 0.261, "abbe_number": null, "onset_of_direct_absorption_at_1_per_μm_eV": 2.07, "onset_above_band_gap_eV": 0.29, "onset_of_direct_absorption_at_10_per_μm_eV": 2.76, "direct_absorption_at_589_nm_per_μm": 2.0, "efficiency_of_an_ideal_solar_cell_0.5_μm_thick_by_direct_absorption_percent": 19.4}, "structure": {"cell": {"a": 7.392, "b": 7.544, "c": 7.62, "alpha": 59.76, "beta": 61.36, "gamma": 61.3}, "sites": [["Rb", "1a", 0, 0, 0], ["Rb", "1a", 0.4929, 0.5271, 0.4709], ["Pb", "1a", 0.7451, 0.7651, 0.7344], ["Ge", "1a", 0.246, 0.2695, 0.2321], ["Cl", "1a", 0.0158, 0.5303, 0.4402], ["Cl", "1a", 0.0902, 0.5456, 0.9265], ["Cl", "1a", 0.4113, 0.963, 0.5599], ["Cl", "1a", 0.4944, 0.9865, 0.0197], ["Cl", "1a", 0.562, 0.4253, 0.0526], ["Cl", "1a", 0.9244, 0.0992, 0.4225]], "relaxed_in": "r²SCAN+rVV10", "starting_structure": "a calculated one from the Alexandria database"}, "ground_state": {"method": "r²SCAN+rVV10", "program": "dft", "energy_above_hull_meV_per_atom": 50, "magnetic_order": "none"}, "notes_on_the_results": {"notes": ["Every transition is moved up by 0.39 eV, which without the coupling would make the least direct gap 2.37 eV, as in HSE06. The coupling narrows r²SCAN's least direct gap by 0.58 eV, to 1.39 eV, which the shift makes 1.79 eV. It narrows r²SCAN's band gap by 0.58 eV, and the same change turns the 2.37 eV in HSE06 into 1.78 eV.", "The absorption at 589 nm is rough: near that height above the edge, a sum on this k-mesh without the coupling is up to 70% off the converged absorption. The absorption that is given below without the coupling is the converged one.", "Some polarisation reaches 1 per μm at 1.79 eV, but from 1.86 to 2.05 eV none does, and only at 2.10 eV do they all. The first polarisation lies at 48° from b and the last at 23° from a, 88° apart. In between, the strongest absorption falls back to 0.14 per μm, at 1.97 eV.", "Up to 9 eV, the mean ε₂, smoothed by 0.1 eV, has peaks of 0.75 at 2.2 eV, 3.0 at 3.3 eV, 3.2 at 3.8 eV and 3.8 at 5.5 eV.", "Light of 589 nm lies above the direct gap, so the index there is the real part of a complex one, which we haven't tested and which can change fast with the wavelength. The mean index rises by 0.1747 from 656 to 486 nm, for an Abbe number of 7.7, which doesn't count, since the crystal absorbs at or near those wavelengths.", "Sunlight (AM1.5G) offers 20.1 mA/cm² above the band gap of 1.78 eV, of which a film 500 nm thick on a mirror, with no reflection at its front, absorbs 14.3. With only the radiative loss of a perfect absorber with that gap, a film's efficiency would be 19.4%.", "Without the coupling, by the same functional and shift, absorption would reach 1 per μm at 2.57 eV, which is 0.20 eV above its band gap of 2.37 eV; the spread between polarisations would be 0.30 eV; the index at 589 nm would be 2.15; a film's efficiency would be 11.8%.", "A weaker band lies below the main absorption, and the onset at 1 per μm may be either's."]}, "run_times": {"this_property": ["r²SCAN single point (10 atoms, 3×3×3 k-mesh): 17 s on 4 vCPUs (Intel Xeon).", "r²SCAN single point (10 atoms, 5×5×5 k-mesh): 13 s on 16 vCPUs (Intel Xeon).", "r²SCAN single point with band energies (10 atoms, 3×3×3 k-mesh, bands at 154 k-points): 18 s on 16 vCPUs (Intel Xeon).", "r²SCAN single point with band energies (10 atoms, 3×3×3 k-mesh, bands at 7 k-points): 17 s on 4 vCPUs (Intel Xeon).", "HSE06 single point with band energies (10 atoms, 3×3×3 k-mesh, bands at 2 k-points): 20 s on 16 vCPUs (Intel Xeon).", "r²SCAN+SOC single point with band energies (10 atoms, 3×3×3 k-mesh, with a search for the band edges over many further k-points): 20 s on 16 vCPUs (Intel Xeon).", "r²SCAN+SOC single point with independent-particle optics (10 atoms, 4×4×4 k-mesh, 8×8×8 k-mesh for the optics, 196 bands): 7.4 min on 16 vCPUs (Intel Xeon).", "r²SCAN single point with independent-particle optics (10 atoms, 4×4×4 k-mesh, 8×8×8 k-mesh for the optics, 98 bands): 68 s on 16 vCPUs (Intel Xeon).", "r²SCAN single point with independent-particle optics (10 atoms, 60 k-points, 98 bands, k·p interpolation between the k-points): 2.1 min on 4 vCPUs (Intel Xeon).", "Together these used 2.8 vCPU-hours."]}}